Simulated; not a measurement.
{"formula": "ZnCo3F8", "space_group": "C222", "property": "magnetic ground state among collinear orders", "method": {"name": "r²SCAN+U (U = 2.3 eV on Co)", "program": "dft", "known_error": "On oxides and halides with a U in our tests, it told rightly whether a magnet has a net moment or is an antiferromagnet in 158 of 184, missed measured ordered moments by 0.3 μB on average, and gave an order to 10 of 11 that really have none. Its competing phases and elements may have used any of our builds. Put on one zero, their energies agreed within 0.13 meV per atom in nine of ten, but about one magnetic run in fifty ended in another state."}, "notes": ["The moments are spins alone, and a site's is that within a sphere whose radius is about 0.4 of its atom's shortest bond.", "A label such as Co1 counts that element's sites, in the structure's order.", "In our tests on five chlorides and bromides, the gap in r²SCAN with a U was up to 1.5 eV too narrow. We have tested no fluoride, whose gap may be several eV too narrow."], "caution": "Some of these results are doubtful; see the notes after them.", "values": {"magnetic_order": "ferrimagnetic", "kind_of_order_is_decided_in_this_method": false, "net_moment_μB_per_formula_unit": 3.0, "magnetisation_T": 0.22, "site_moments_μB": {"Co1": 2.64, "Co2": [2.65, -2.65], "F2": 0.03, "F3": [0.05, 0.0]}, "list_of_orders": [{"order": "the ground state's order (spins opposed in half of the Co1–Co2 pairs at 3.14 Å, all of the Co2–Co2 pairs at 4.07 Å, all at 4.09 Å and none of the Co1–Co1 pairs at 5.48 Å)", "energy_meV_per_magnetic_atom": -15.3}, {"order": "spins opposed in half of the Co1–Co2 pairs at 3.14 Å, all of the Co2–Co2 pairs at 4.07 Å, all at 4.09 Å and all of the Co1–Co1 pairs at 5.48 Å", "energy_meV_per_magnetic_atom": -15.3}, {"order": "spins opposed in none of the Co1–Co2 pairs at 3.14 Å, all of the Co2–Co2 pairs at 4.07 Å, none at 4.09 Å and none of the Co1–Co1 pairs at 5.48 Å", "energy_meV_per_magnetic_atom": -8.6}, {"order": "parallel spins", "energy_meV_per_magnetic_atom": 0}]}, "structure": {"cell": {"a": 5.436, "b": 9.515, "c": 6.083}, "sites": [["Zn", "2a", 0, 0, 0], ["Co", "2d", 0, 0, 0.5], ["Co", "4k", 0.25, 0.25, 0.2487], ["F", "4g", 0, 0.215, 0], ["F", "4h", 0, 0.2145, 0.5], ["F", "8l", 0.2403, 0.0339, 0.2474]], "relaxed_in": "r²SCAN+U (U = 2.3 eV on Co)", "starting_structure": "a calculated one from the Alexandria database"}, "ground_state": {"method": "r²SCAN+U", "program": "dft", "energy_above_hull_meV_per_atom": 86}, "notes_on_the_results": {"notes": ["By their coarse meshes of k-points, the list's energies can be several meV off.", "The magnetic order is undecided, since the lowest states are too close to rank with confidence. One of them has opposed spins and no net moment, and the values are for another. Spins are opposed in half of the Co1–Co2 pairs at 3.14 Å and in all of the Co2–Co2 pairs at 4.07 Å. The pairs that F bridges at over 140° are Co–F–Co at 4.07 Å (161°) and 4.09 Å (161°), all opposed.", "No state is clearly lower than this one, of those found from ten collinear starts. The list's distances and energies, per Co, are from rougher runs with fewer k-points, on the structure relaxed from parallel spins. With the full k-points, and relaxed only where that promised a gain, this state lies 15.3 meV per Co below parallel spins. Relaxing this order promised next to no gain, so its structure is the one to which the parallel start relaxed. The list leaves out further states, from −7.5 up.", "The electrons with a U may settle in several states, and this is the lowest that a search found in this cell. The orbitals with a U have less symmetry than the starting structure, and the atoms were free to follow."]}}